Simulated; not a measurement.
{"formula": "Mn3Fe2Cr(PO4)6", "space_group": "P1", "property": "magnetic ground state among collinear orders", "method": {"name": "r²SCAN+U (U = 1.7 eV on Mn, 2.5 eV on Fe and 1 eV on Cr)", "program": "dft", "known_error": "On oxides and halides with a U in our tests, it told rightly whether a magnet has a net moment or is an antiferromagnet in 158 of 184, missed measured ordered moments by 0.3 μB on average, and gave an order to 10 of 11 that really have none. Its competing phases and elements may have used any of our builds. Put on one zero, their energies agreed within 0.13 meV per atom in nine of ten, but about one magnetic run in fifty ended in another state."}, "notes": ["The moments are spins alone, and a site's is that within a sphere whose radius is about 0.4 of its atom's shortest bond.", "A label such as Mn1 counts that element's sites, in the structure's order.", "In our tests on oxides, the gap in r²SCAN with a U missed measured ones by 0.5 eV on average, and was about as often too wide as too narrow.", "With a U, an order of the d orbitals can distort a crystal far more than it really does."], "caution": "Some of these results are doubtful; see the notes after them.", "structure": {"cell": {"a": 8.208, "b": 8.438, "c": 8.467, "alpha": 60.32, "beta": 61.37, "gamma": 89.93}, "sites": [["Mn", "1a", 0, 0, 0], ["Mn", "1a", 0.2277, 0.7914, 0.4145], ["Mn", "1a", 0.506, 0.5053, 0.9862], ["Fe", "1a", 0.3594, 0.6472, 0.7044], ["Fe", "1a", 0.8661, 0.1514, 0.6975], ["Cr", "1a", 0.7184, 0.2861, 0.4235], ["P", "1a", 0.115, 0.6009, 0.2121], ["P", "1a", 0.3209, 0.1155, 0.4805], ["P", "1a", 0.4102, 0.1913, 0.9108], ["P", "1a", 0.6174, 0.69, 0.1967], ["P", "1a", 0.8155, 0.8893, 0.5098], ["P", "1a", 0.9015, 0.3897, 0.9239], ["O", "1a", 0.0522, 0.7621, 0.0907], ["O", "1a", 0.1026, 0.5406, 0.7599], ["O", "1a", 0.1144, 0.1065, 0.6402], ["O", "1a", 0.1772, 0.6323, 0.338], ["O", "1a", 0.2456, 0.156, 0.8847], ["O", "1a", 0.275, 0.5814, 0.0309], ["O", "1a", 0.3089, 0.9152, 0.5183], ["O", "1a", 0.3737, 0.273, 0.2533], ["O", "1a", 0.3861, 0.0378, 0.1175], ["O", "1a", 0.4224, 0.3916, 0.878], ["O", "1a", 0.4592, 0.7106, 0.3756], ["O", "1a", 0.4649, 0.1496, 0.5305], ["O", "1a", 0.5491, 0.653, 0.0756], ["O", "1a", 0.6123, 0.7287, 0.693], ["O", "1a", 0.615, 0.2189, 0.7243], ["O", "1a", 0.69, 0.5364, 0.3072], ["O", "1a", 0.7473, 0.4661, 0.881], ["O", "1a", 0.7807, 0.8898, 0.0098], ["O", "1a", 0.7984, 0.0522, 0.5518], ["O", "1a", 0.8362, 0.948, 0.3013], ["O", "1a", 0.8476, 0.3127, 0.1504], ["O", "1a", 0.912, 0.2268, 0.8801], ["O", "1a", 0.9558, 0.3999, 0.3885], ["O", "1a", 0.9788, 0.8254, 0.5324]], "relaxed_in": "r²SCAN+U (U = 1.7 eV on Mn, 2.5 eV on Fe and 1 eV on Cr)", "starting_structure": "a calculated one from the Materials Project"}, "values": {"magnetic_order": "ferrimagnetic", "kind_of_order_is_decided_in_this_method": false, "net_moment_μB_per_formula_unit": 13.0, "magnetisation_T": 0.36, "site_moments_μB": {"Mn1": 3.32, "Mn2": 3.29, "Mn3": 2.59, "Fe1": 3.47, "Fe2": -3.98, "Cr": 2.35, "O9": 0.05, "O19": -0.07, "O23": -0.06, "O15": -0.06, "O2": 0.05, "O8": 0.03, "O18": -0.07, "O3": -0.08, "O22": -0.07}, "list_of_orders": [{"order": "spins opposed in none of the Fe1–Mn2 pairs at 2.88 Å, all of the Cr–Fe2 pairs at 2.89 Å, all of the Mn1–Mn2 pairs at 4.36 Å, all of the Cr–Mn3 pairs at 4.41 Å and none of the Fe2–Mn3 pairs at 4.89 Å", "energy_meV_per_magnetic_atom": -13.6}, {"order": "spins opposed in none of the Fe1–Mn2 pairs at 2.88 Å, all of the Cr–Fe2 pairs at 2.89 Å, none of the Mn1–Mn2 pairs at 4.36 Å, all of the Cr–Mn3 pairs at 4.41 Å and none of the Fe2–Mn3 pairs at 4.89 Å", "energy_meV_per_magnetic_atom": -13.1}, {"order": "the ground state's order (spins opposed in none of the Fe1–Mn2 pairs at 2.88 Å, all of the Cr–Fe2 pairs at 2.89 Å, none of the Mn1–Mn2 pairs at 4.36 Å, none of the Cr–Mn3 pairs at 4.41 Å and all of the Fe2–Mn3 pairs at 4.89 Å)", "energy_meV_per_magnetic_atom": -13.1}, {"order": "spins opposed in all of the Fe1–Mn2 pairs at 2.88 Å, all of the Cr–Fe2 pairs at 2.89 Å, all of the Mn1–Mn2 pairs at 4.36 Å, all of the Cr–Mn3 pairs at 4.41 Å and none of the Fe2–Mn3 pairs at 4.89 Å", "energy_meV_per_magnetic_atom": -11.5}, {"order": "Fe opposed to Mn and Cr (spins opposed in all of the Fe1–Mn2 pairs at 2.88 Å, all of the Cr–Fe2 pairs at 2.89 Å, none of the Mn1–Mn2 pairs at 4.36 Å, none of the Cr–Mn3 pairs at 4.41 Å and all of the Fe2–Mn3 pairs at 4.89 Å)", "energy_meV_per_magnetic_atom": -9.6}, {"order": "Cr opposed to Mn and Fe (spins opposed in none of the Fe1–Mn2 pairs at 2.88 Å, all of the Cr–Fe2 pairs at 2.89 Å, none of the Mn1–Mn2 pairs at 4.36 Å, all of the Cr–Mn3 pairs at 4.41 Å and none of the Fe2–Mn3 pairs at 4.89 Å)", "energy_meV_per_magnetic_atom": -9.4}, {"order": "Fe and Cr opposed to Mn (spins opposed in all of the Fe1–Mn2 pairs at 2.88 Å, none of the Cr–Fe2 pairs at 2.89 Å, none of the Mn1–Mn2 pairs at 4.36 Å, all of the Cr–Mn3 pairs at 4.41 Å and all of the Fe2–Mn3 pairs at 4.89 Å)", "energy_meV_per_magnetic_atom": -3.8}, {"order": "parallel spins", "energy_meV_per_magnetic_atom": 0}]}, "ground_state": {"method": "r²SCAN+U", "program": "dft", "energy_above_hull_meV_per_atom": 73}, "notes_on_the_results": {"notes": ["By their coarse meshes of k-points, the list's energies can be several meV off.", "The crystal's relaxation began in space group R3 with 36 atoms in the primitive cell, and didn't keep that symmetry.", "The magnetic order is undecided, since the lowest states are too close to rank with confidence. One of them has opposed spins and no net moment, and the values are for another. Spins are opposed in all of the Cr–Fe2 pairs at 2.87 Å and in none of the Fe1–Mn2 pairs at 2.87 Å.", "No state is clearly lower than this one, of those found from 47 collinear starts. The list's distances and energies, per Mn or Fe or Cr atom, are from rougher runs with fewer k-points, on the structure relaxed from parallel spins. With the two compared states relaxed and with the full k-points, this state lies 13.8 meV per Mn or Fe or Cr atom below parallel spins. The gap depends on the order: in r²SCAN+U and on the same k-points, another state, with opposed spins and no net moment, has a gap that is 0.17 eV wider. The list leaves out further states, from −12.5 up.", "The electrons with a U may settle in several states, and this is the lowest that a search found in this cell. The orbitals with a U have less symmetry than the starting structure, and the atoms were free to follow."]}}